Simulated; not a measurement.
{"formula": "RuIr", "space_group": "Pmmn", "property": "Mössbauer parameters", "of": {"nucleus": "99Ru"}, "method": {"name": "r²SCAN", "program": "dft", "known_error": "In our tests its isomer shifts missed 11 measured ones by 0.06 mm/s on average, of a range of 1.9."}, "notes": ["The parameters are for atoms at rest. Velocities are for the γ ray of 89.4 keV. The coupling is eQVzz, for the excited level's tabulated quadrupole moment Q of +231 mb (Stone, IAEA, INDC(NDS)-0833, 2021).", "The isomer shift is against Ru metal, from the density at the nucleus by a straight line that is fitted to the measured shifts of 11 sites. Four of those are complex ions, which we calculated in salts of our own choice. We haven't compared this nucleus's calculated couplings with measured ones.", "Spin–orbit coupling is left out, which can move the gradients at and beside Ir. In our tests it moved some heavy elements' by next to nothing, and Bi's in Bi₂Se₃ by over half."], "values": {"sites": {"Ru": {"isomer_shift_mm_per_s": -0.11, "quadrupole_coupling_mm_per_s": 0.0, "Vzz_1e21_V_per_m2": -0.028, "asymmetry": 0.5, "Vzz_axis": "along b"}}}, "structure": {"origin_choice": 2, "cell": {"a": 2.723, "b": 4.315, "c": 4.716}, "sites": [["Ru", "2a", 0.25, 0.25, 0.0822], ["Ir", "2b", 0.25, 0.75, 0.4147]], "relaxed_in": "r²SCAN", "starting_structure": "a calculated one from the Alexandria database"}, "ground_state": {"method": "r²SCAN", "program": "dft", "energy_above_hull_meV_per_atom": 21, "magnetic_order": "none"}, "notes_on_the_results": {"notes": ["By Löwdin's projections, Ru's d orbitals hold 7.20 electrons, and dxy + dx²−y² − (dxz + dyz)/2 − dz² is +0.04, with z along the axis of Vzz. These counts move charge from anions to cations, so they compare only between sites with like neighbours, and to about 0.03 electron. A positive imbalance makes Vzz more positive, but uneven p orbitals, which aren't counted, often outweigh it.", "The remaining notes are on the crystal's structure and ground state.", "The crystal lies 21 meV per atom above another structure of this formula, one from our own calculations in space group Pmma."]}, "run_times": {"this_property": ["r²SCAN single point with electric field gradients, 2 runs (4 atoms): 14 s (7,056 k-points) and 29 s (17,748 k-points) on 16 vCPUs (Intel Xeon).", "r²SCAN single point (4 atoms, 3,740 k-points): 50 s on 4 vCPUs (Intel Xeon).", "Together these used 15 vCPU-minutes."]}}